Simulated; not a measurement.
{"series": "Core levels after adsorption of APTES on Ru(0001)", "what_changes": "how the surface is ended", "about": "These values are gathered from the members' own records, and the series may have further members that aren't given here. A pair of members is compared in the methods that have both. The methods disagree on it if two put it in opposite orders, each by more than any stated margin, and it's otherwise too close to tell if one is within that margin. Signs are counted likewise. A percentage is null where the mean size is within the margin. Agreement between methods doesn't show that they're right.", "quantities": [{"quantity": "Si 2p3/2 binding energy from the Fermi level, in eV", "methods_and_checks": ["Plane-wave PAW DFT in VASP 6.6.1, as the difference of total energies with and without a core hole, corrected on a surface for the hole's periodic images. Each functional takes the same structure, which r²SCAN+rVV10 in our DFT code relaxed, mostly from a learned potential's proposal. Each element's binding energies are tied to one measured line, so the functionals' agreement on their size shows little, and it's their changes between members that test them. The runs have a frozen core, and on our test molecules r²SCAN's 2p shifts of Al, Si, P and S were on average 6 to 7% larger than all-electron PySCF's, by up to 0.6 eV, and some metals' were off by as large a share or more. A small shift whose initial- and final-state parts nearly cancel can be off by a larger one. A member with unlike atoms of an element gives the sort that its note names. Unless the quantity names an element, that atom can be of another element from one member to the next, as the one that binds comes first. Outside metals each face has its own zero, its vacuum level, so a change of binding energy between faces includes that of their potentials, and spectra wouldn't show it as it stands. Members can differ in their site and coverage, and their own records have the known errors."], "members": [{"member": "bare Ru(0001)", "note": "2p3/2 of Si in APTES, bonded to 3 O and C; its sort is unchecked against measurements", "r²SCAN": 102.71, "RPBE": 102.56, "PBEsol": 102.45}, {"member": "Ru(0001), with a full layer of H in fcc hollows", "note": "2p3/2 of Si in APTES, bonded to 3 O and C; its own record has a doubt; its sort is unchecked against measurements. With a hole in every cell the work function is under 2 eV, so the species probably draws too many electrons.", "r²SCAN": 101.91, "RPBE": 101.88, "PBEsol": 101.78}, {"member": "Ru(0001), with a quarter layer of O in hcp hollows (2×2)", "note": "2p3/2 of Si in APTES, bonded to 3 O and C; its sort is unchecked against measurements", "r²SCAN": 102.4, "RPBE": 102.32, "PBEsol": 102.2}], "agreement": {"margin": 0.1, "all methods": {"on_each_member's_sign": {"agree": 3, "disagree": 0}, "on_each_pair's_order": {"agree": 3, "disagree": 0}}, "RPBE against r²SCAN": {"on_each_member's_sign": {"agree": 3, "disagree": 0}, "on_each_pair's_order": {"agree": 3, "disagree": 0}, "mean_difference": -0.0867, "mean_absolute_difference_as_percent_of_the_mean_size": 0.1, "mean_absolute_difference_in_changes_between_members_as_percent_of_their_mean_size": 15.0}, "PBEsol against r²SCAN": {"on_each_member's_sign": {"agree": 3, "disagree": 0}, "on_each_pair's_order": {"agree": 3, "disagree": 0}, "mean_difference": -0.197, "mean_absolute_difference_as_percent_of_the_mean_size": 0.2, "mean_absolute_difference_in_changes_between_members_as_percent_of_their_mean_size": 16.2}}}, {"quantity": "shift from free APTES's Si bonded to 3 O and C, in eV", "methods_and_checks": ["Plane-wave PAW DFT in VASP 6.6.1, as the difference of total energies with and without a core hole, corrected on a surface for the hole's periodic images. Each functional takes the same structure, which r²SCAN+rVV10 in our DFT code relaxed, mostly from a learned potential's proposal. Each element's binding energies are tied to one measured line, so the functionals' agreement on their size shows little, and it's their changes between members that test them. The runs have a frozen core, and on our test molecules r²SCAN's 2p shifts of Al, Si, P and S were on average 6 to 7% larger than all-electron PySCF's, by up to 0.6 eV, and some metals' were off by as large a share or more. A small shift whose initial- and final-state parts nearly cancel can be off by a larger one. A member with unlike atoms of an element gives the sort that its note names. Unless the quantity names an element, that atom can be of another element from one member to the next, as the one that binds comes first. Outside metals each face has its own zero, its vacuum level, so a change of binding energy between faces includes that of their potentials, and spectra wouldn't show it as it stands. Members can differ in their site and coverage, and their own records have the known errors."], "members": [{"member": "bare Ru(0001)", "note": "2p3/2 of Si in APTES, bonded to 3 O and C; counted from free APTES's Si bonded to 3 O and C; its sort is unchecked against measurements", "r²SCAN": 0.92, "RPBE": 0.74, "PBEsol": 0.88}, {"member": "Ru(0001), with a full layer of H in fcc hollows", "note": "2p3/2 of Si in APTES, bonded to 3 O and C; counted from free APTES's Si bonded to 3 O and C; its own record has a doubt; its sort is unchecked against measurements. With a hole in every cell the work function is under 2 eV, so the species probably draws too many electrons.", "r²SCAN": 0.08, "RPBE": 0.03, "PBEsol": 0.07}, {"member": "Ru(0001), with a quarter layer of O in hcp hollows (2×2)", "note": "2p3/2 of Si in APTES, bonded to 3 O and C; counted from free APTES's Si bonded to 3 O and C; its sort is unchecked against measurements", "r²SCAN": 0.77, "RPBE": 0.66, "PBEsol": 0.77}], "agreement": {"margin": 0.1, "all methods": {"on_each_member's_sign": {"agree": 2, "disagree": 0, "too_close_to_tell": 1}, "on_each_pair's_order": {"agree": 2, "disagree": 0, "too_close_to_tell": 1}}, "RPBE against r²SCAN": {"on_each_member's_sign": {"agree": 2, "disagree": 0, "too_close_to_tell": 1}, "on_each_pair's_order": {"agree": 2, "disagree": 0, "too_close_to_tell": 1}, "mean_difference": -0.113, "mean_absolute_difference_as_percent_of_the_mean_size": 19.2, "mean_absolute_difference_in_changes_between_members_as_percent_of_their_mean_size": 15.5}, "PBEsol against r²SCAN": {"on_each_member's_sign": {"agree": 2, "disagree": 0, "too_close_to_tell": 1}, "on_each_pair's_order": {"agree": 3, "disagree": 0}, "mean_difference": -0.0167, "mean_absolute_difference_as_percent_of_the_mean_size": 2.8, "mean_absolute_difference_in_changes_between_members_as_percent_of_their_mean_size": 4.8}}}, {"quantity": "O 1s binding energy from the Fermi level, in eV", "methods_and_checks": ["Plane-wave PAW DFT in VASP 6.6.1, as the difference of total energies with and without a core hole, corrected on a surface for the hole's periodic images. Each functional takes the same structure, which r²SCAN+rVV10 in our DFT code relaxed, mostly from a learned potential's proposal. Each element's binding energies are tied to one measured line, so the functionals' agreement on their size shows little, and it's their changes between members that test them. The runs have a frozen core, and on our test molecules r²SCAN's 2p shifts of Al, Si, P and S were on average 6 to 7% larger than all-electron PySCF's, by up to 0.6 eV, and some metals' were off by as large a share or more. A small shift whose initial- and final-state parts nearly cancel can be off by a larger one. A member with unlike atoms of an element gives the sort that its note names. Unless the quantity names an element, that atom can be of another element from one member to the next, as the one that binds comes first. Outside metals each face has its own zero, its vacuum level, so a change of binding energy between faces includes that of their potentials, and spectra wouldn't show it as it stands. Members can differ in their site and coverage, and their own records have the known errors."], "members": [{"member": "bare Ru(0001)", "note": "1s of O in APTES, bonded to C and Si, and to Ru of the surface; its sort is unchecked against measurements", "r²SCAN": 532.88, "RPBE": 532.78, "PBEsol": 532.86}, {"member": "Ru(0001), with a full layer of H in fcc hollows", "note": "1s of O in APTES, bonded to C and Si; its own record has a doubt; its sort is unchecked against measurements. With a hole in every cell the work function is under 2 eV, so the species probably draws too many electrons.", "r²SCAN": 532.65, "RPBE": 532.74, "PBEsol": 532.74}, {"member": "Ru(0001), with a quarter layer of O in hcp hollows (2×2)", "note": "1s of O in APTES, bonded to C and Si, and to Ru of the surface; its sort is unchecked against measurements", "r²SCAN": 532.33, "RPBE": 532.28, "PBEsol": 532.35}], "agreement": {"margin": 0.1, "all methods": {"on_each_member's_sign": {"agree": 3, "disagree": 0}, "on_each_pair's_order": {"agree": 2, "disagree": 0, "too_close_to_tell": 1}}, "RPBE against r²SCAN": {"on_each_member's_sign": {"agree": 3, "disagree": 0}, "on_each_pair's_order": {"agree": 2, "disagree": 0, "too_close_to_tell": 1}, "mean_difference": -0.02, "mean_absolute_difference_as_percent_of_the_mean_size": 0.0, "mean_absolute_difference_in_changes_between_members_as_percent_of_their_mean_size": 34.5}, "PBEsol against r²SCAN": {"on_each_member's_sign": {"agree": 3, "disagree": 0}, "on_each_pair's_order": {"agree": 3, "disagree": 0}, "mean_difference": 0.03, "mean_absolute_difference_as_percent_of_the_mean_size": 0.0, "mean_absolute_difference_in_changes_between_members_as_percent_of_their_mean_size": 20.0}}}, {"quantity": "shift from free APTES's O bonded to C and Si, in eV", "methods_and_checks": ["Plane-wave PAW DFT in VASP 6.6.1, as the difference of total energies with and without a core hole, corrected on a surface for the hole's periodic images. Each functional takes the same structure, which r²SCAN+rVV10 in our DFT code relaxed, mostly from a learned potential's proposal. Each element's binding energies are tied to one measured line, so the functionals' agreement on their size shows little, and it's their changes between members that test them. The runs have a frozen core, and on our test molecules r²SCAN's 2p shifts of Al, Si, P and S were on average 6 to 7% larger than all-electron PySCF's, by up to 0.6 eV, and some metals' were off by as large a share or more. A small shift whose initial- and final-state parts nearly cancel can be off by a larger one. A member with unlike atoms of an element gives the sort that its note names. Unless the quantity names an element, that atom can be of another element from one member to the next, as the one that binds comes first. Outside metals each face has its own zero, its vacuum level, so a change of binding energy between faces includes that of their potentials, and spectra wouldn't show it as it stands. Members can differ in their site and coverage, and their own records have the known errors."], "members": [{"member": "bare Ru(0001)", "note": "1s of O in APTES, bonded to C and Si, and to Ru of the surface; counted from free APTES's O bonded to C and Si; its sort is unchecked against measurements", "r²SCAN": 0.62, "RPBE": 0.46, "PBEsol": 0.63}, {"member": "Ru(0001), with a full layer of H in fcc hollows", "note": "1s of O in APTES, bonded to C and Si; counted from free APTES's O bonded to C and Si; its own record has a doubt; its sort is unchecked against measurements. With a hole in every cell the work function is under 2 eV, so the species probably draws too many electrons.", "r²SCAN": 0.34, "RPBE": 0.39, "PBEsol": 0.36}, {"member": "Ru(0001), with a quarter layer of O in hcp hollows (2×2)", "note": "1s of O in APTES, bonded to C and Si, and to Ru of the surface; counted from free APTES's O bonded to C and Si; its sort is unchecked against measurements", "r²SCAN": 0.23, "RPBE": 0.11, "PBEsol": 0.25}], "agreement": {"margin": 0.1, "all methods": {"on_each_member's_sign": {"agree": 3, "disagree": 0}, "on_each_pair's_order": {"agree": 2, "disagree": 0, "too_close_to_tell": 1}}, "RPBE against r²SCAN": {"on_each_member's_sign": {"agree": 3, "disagree": 0}, "on_each_pair's_order": {"agree": 2, "disagree": 0, "too_close_to_tell": 1}, "mean_difference": -0.0767, "mean_absolute_difference_as_percent_of_the_mean_size": 27.7, "mean_absolute_difference_in_changes_between_members_as_percent_of_their_mean_size": 53.8}, "PBEsol against r²SCAN": {"on_each_member's_sign": {"agree": 3, "disagree": 0}, "on_each_pair's_order": {"agree": 3, "disagree": 0}, "mean_difference": 0.0167, "mean_absolute_difference_as_percent_of_the_mean_size": 4.2, "mean_absolute_difference_in_changes_between_members_as_percent_of_their_mean_size": 2.6}}}, {"quantity": "N 1s binding energy from the Fermi level, in eV", "methods_and_checks": ["Plane-wave PAW DFT in VASP 6.6.1, as the difference of total energies with and without a core hole, corrected on a surface for the hole's periodic images. Each functional takes the same structure, which r²SCAN+rVV10 in our DFT code relaxed, mostly from a learned potential's proposal. Each element's binding energies are tied to one measured line, so the functionals' agreement on their size shows little, and it's their changes between members that test them. The runs have a frozen core, and on our test molecules r²SCAN's 2p shifts of Al, Si, P and S were on average 6 to 7% larger than all-electron PySCF's, by up to 0.6 eV, and some metals' were off by as large a share or more. A small shift whose initial- and final-state parts nearly cancel can be off by a larger one. A member with unlike atoms of an element gives the sort that its note names. Unless the quantity names an element, that atom can be of another element from one member to the next, as the one that binds comes first. Outside metals each face has its own zero, its vacuum level, so a change of binding energy between faces includes that of their potentials, and spectra wouldn't show it as it stands. Members can differ in their site and coverage, and their own records have the known errors."], "members": [{"member": "bare Ru(0001)", "note": "1s of N in APTES, bonded to 2 H and C, and to Ru of the surface; its sort is unchecked against measurements", "r²SCAN": 399.76, "RPBE": 399.75, "PBEsol": 399.75}, {"member": "Ru(0001), with a full layer of H in fcc hollows", "note": "1s of N in APTES, bonded to 2 H and C, and to Ru of the surface; its sort is unchecked against measurements", "r²SCAN": 399.1, "RPBE": 399.15, "PBEsol": 399.17}, {"member": "Ru(0001), with a quarter layer of O in hcp hollows (2×2)", "note": "1s of N in APTES, bonded to 2 H and C, and to Ru of the surface; its sort is unchecked against measurements", "r²SCAN": 399.68, "RPBE": 399.72, "PBEsol": 399.7}], "agreement": {"margin": 0.1, "all methods": {"on_each_member's_sign": {"agree": 3, "disagree": 0}, "on_each_pair's_order": {"agree": 2, "disagree": 0, "too_close_to_tell": 1}}, "RPBE against r²SCAN": {"on_each_member's_sign": {"agree": 3, "disagree": 0}, "on_each_pair's_order": {"agree": 2, "disagree": 0, "too_close_to_tell": 1}, "mean_difference": 0.0267, "mean_absolute_difference_as_percent_of_the_mean_size": 0.0, "mean_absolute_difference_in_changes_between_members_as_percent_of_their_mean_size": 9.1}, "PBEsol against r²SCAN": {"on_each_member's_sign": {"agree": 3, "disagree": 0}, "on_each_pair's_order": {"agree": 2, "disagree": 0, "too_close_to_tell": 1}, "mean_difference": 0.0267, "mean_absolute_difference_as_percent_of_the_mean_size": 0.0, "mean_absolute_difference_in_changes_between_members_as_percent_of_their_mean_size": 12.1}}}, {"quantity": "shift from free APTES's N bonded to 2 H and C, in eV", "methods_and_checks": ["Plane-wave PAW DFT in VASP 6.6.1, as the difference of total energies with and without a core hole, corrected on a surface for the hole's periodic images. Each functional takes the same structure, which r²SCAN+rVV10 in our DFT code relaxed, mostly from a learned potential's proposal. Each element's binding energies are tied to one measured line, so the functionals' agreement on their size shows little, and it's their changes between members that test them. The runs have a frozen core, and on our test molecules r²SCAN's 2p shifts of Al, Si, P and S were on average 6 to 7% larger than all-electron PySCF's, by up to 0.6 eV, and some metals' were off by as large a share or more. A small shift whose initial- and final-state parts nearly cancel can be off by a larger one. A member with unlike atoms of an element gives the sort that its note names. Unless the quantity names an element, that atom can be of another element from one member to the next, as the one that binds comes first. Outside metals each face has its own zero, its vacuum level, so a change of binding energy between faces includes that of their potentials, and spectra wouldn't show it as it stands. Members can differ in their site and coverage, and their own records have the known errors."], "members": [{"member": "bare Ru(0001)", "note": "1s of N in APTES, bonded to 2 H and C, and to Ru of the surface; counted from free APTES's N bonded to 2 H and C; its sort is unchecked against measurements", "r²SCAN": 0.24, "RPBE": 0.11, "PBEsol": 0.31}, {"member": "Ru(0001), with a full layer of H in fcc hollows", "note": "1s of N in APTES, bonded to 2 H and C, and to Ru of the surface; counted from free APTES's N bonded to 2 H and C; its sort is unchecked against measurements", "r²SCAN": -0.46, "RPBE": -0.52, "PBEsol": -0.41}, {"member": "Ru(0001), with a quarter layer of O in hcp hollows (2×2)", "note": "1s of N in APTES, bonded to 2 H and C, and to Ru of the surface; counted from free APTES's N bonded to 2 H and C; its sort is unchecked against measurements", "r²SCAN": 0.33, "RPBE": 0.23, "PBEsol": 0.4}], "agreement": {"margin": 0.1, "all methods": {"on_each_member's_sign": {"agree": 3, "disagree": 0}, "on_each_pair's_order": {"agree": 2, "disagree": 0, "too_close_to_tell": 1}}, "RPBE against r²SCAN": {"on_each_member's_sign": {"agree": 3, "disagree": 0}, "on_each_pair's_order": {"agree": 2, "disagree": 0, "too_close_to_tell": 1}, "mean_difference": -0.0967, "mean_absolute_difference_as_percent_of_the_mean_size": 28.2, "mean_absolute_difference_in_changes_between_members_as_percent_of_their_mean_size": 8.9}, "PBEsol against r²SCAN": {"on_each_member's_sign": {"agree": 3, "disagree": 0}, "on_each_pair's_order": {"agree": 2, "disagree": 0, "too_close_to_tell": 1}, "mean_difference": 0.0633, "mean_absolute_difference_as_percent_of_the_mean_size": 18.4, "mean_absolute_difference_in_changes_between_members_as_percent_of_their_mean_size": 2.5}}}, {"quantity": "C 1s binding energy from the Fermi level, in eV", "methods_and_checks": ["Plane-wave PAW DFT in VASP 6.6.1, as the difference of total energies with and without a core hole, corrected on a surface for the hole's periodic images. Each functional takes the same structure, which r²SCAN+rVV10 in our DFT code relaxed, mostly from a learned potential's proposal. Each element's binding energies are tied to one measured line, so the functionals' agreement on their size shows little, and it's their changes between members that test them. The runs have a frozen core, and on our test molecules r²SCAN's 2p shifts of Al, Si, P and S were on average 6 to 7% larger than all-electron PySCF's, by up to 0.6 eV, and some metals' were off by as large a share or more. A small shift whose initial- and final-state parts nearly cancel can be off by a larger one. A member with unlike atoms of an element gives the sort that its note names. Unless the quantity names an element, that atom can be of another element from one member to the next, as the one that binds comes first. Outside metals each face has its own zero, its vacuum level, so a change of binding energy between faces includes that of their potentials, and spectra wouldn't show it as it stands. Members can differ in their site and coverage, and their own records have the known errors."], "members": [{"member": "bare Ru(0001)", "note": "1s of C in APTES, bonded to 2 H, C and Si; its sort is unchecked against measurements", "r²SCAN": 284.53, "RPBE": 284.51, "PBEsol": 284.51}, {"member": "Ru(0001), with a full layer of H in fcc hollows", "note": "1s of C in APTES, bonded to 2 H, N and C; its sort is unchecked against measurements", "r²SCAN": 285.54, "RPBE": 285.57, "PBEsol": 285.54}, {"member": "Ru(0001), with a quarter layer of O in hcp hollows (2×2)", "note": "1s of C in APTES, bonded to 2 H, O and C; its own record has a doubt; its sort is unchecked against measurements. With a hole in every cell the work function is under 2 eV, so the species probably draws too many electrons.", "r²SCAN": 287.24, "RPBE": 287.23, "PBEsol": 287.13}]}, {"quantity": "shift from free APTES's C bonded to 2 H, C and Si, in eV", "methods_and_checks": ["Plane-wave PAW DFT in VASP 6.6.1, as the difference of total energies with and without a core hole, corrected on a surface for the hole's periodic images. Each functional takes the same structure, which r²SCAN+rVV10 in our DFT code relaxed, mostly from a learned potential's proposal. Each element's binding energies are tied to one measured line, so the functionals' agreement on their size shows little, and it's their changes between members that test them. The runs have a frozen core, and on our test molecules r²SCAN's 2p shifts of Al, Si, P and S were on average 6 to 7% larger than all-electron PySCF's, by up to 0.6 eV, and some metals' were off by as large a share or more. A small shift whose initial- and final-state parts nearly cancel can be off by a larger one. A member with unlike atoms of an element gives the sort that its note names. Unless the quantity names an element, that atom can be of another element from one member to the next, as the one that binds comes first. Outside metals each face has its own zero, its vacuum level, so a change of binding energy between faces includes that of their potentials, and spectra wouldn't show it as it stands. Members can differ in their site and coverage, and their own records have the known errors."], "members": [{"member": "bare Ru(0001)", "note": "1s of C in APTES, bonded to 2 H, C and Si; counted from free APTES's C bonded to 2 H, C and Si; its sort is unchecked against measurements", "r²SCAN": 0.11, "RPBE": -0.05, "PBEsol": 0.12}, {"member": "Ru(0001), with a full layer of H in fcc hollows", "note": "1s of C in APTES, bonded to 2 H, C and Si; counted from free APTES's C bonded to 2 H, C and Si; its own record has a doubt; its sort is unchecked against measurements. With a hole in every cell the work function is under 2 eV, so the species probably draws too many electrons.", "r²SCAN": 0.1, "RPBE": 0.06, "PBEsol": 0.09}, {"member": "Ru(0001), with a quarter layer of O in hcp hollows (2×2)", "note": "1s of C in APTES, bonded to 2 H, C and Si; counted from free APTES's C bonded to 2 H, C and Si; its sort is unchecked against measurements", "r²SCAN": 0.55, "RPBE": 0.45, "PBEsol": 0.55}], "agreement": {"margin": 0.1, "all methods": {"on_each_member's_sign": {"agree": 1, "disagree": 0, "too_close_to_tell": 2}, "on_each_pair's_order": {"agree": 2, "disagree": 0, "too_close_to_tell": 1}}, "RPBE against r²SCAN": {"on_each_member's_sign": {"agree": 1, "disagree": 0, "too_close_to_tell": 2}, "on_each_pair's_order": {"agree": 2, "disagree": 0, "too_close_to_tell": 1}, "mean_difference": -0.1, "mean_absolute_difference_as_percent_of_the_mean_size": 39.5, "mean_absolute_difference_in_changes_between_members_as_percent_of_their_mean_size": 26.7}, "PBEsol against r²SCAN": {"on_each_member's_sign": {"agree": 2, "disagree": 0, "too_close_to_tell": 1}, "on_each_pair's_order": {"agree": 2, "disagree": 0, "too_close_to_tell": 1}, "mean_difference": 0.0, "mean_absolute_difference_as_percent_of_the_mean_size": 2.6, "mean_absolute_difference_in_changes_between_members_as_percent_of_their_mean_size": 4.4}}}, {"quantity": "shift from free APTES's C bonded to 2 H, O and C, in eV", "methods_and_checks": ["Plane-wave PAW DFT in VASP 6.6.1, as the difference of total energies with and without a core hole, corrected on a surface for the hole's periodic images. Each functional takes the same structure, which r²SCAN+rVV10 in our DFT code relaxed, mostly from a learned potential's proposal. Each element's binding energies are tied to one measured line, so the functionals' agreement on their size shows little, and it's their changes between members that test them. The runs have a frozen core, and on our test molecules r²SCAN's 2p shifts of Al, Si, P and S were on average 6 to 7% larger than all-electron PySCF's, by up to 0.6 eV, and some metals' were off by as large a share or more. A small shift whose initial- and final-state parts nearly cancel can be off by a larger one. A member with unlike atoms of an element gives the sort that its note names. Unless the quantity names an element, that atom can be of another element from one member to the next, as the one that binds comes first. Outside metals each face has its own zero, its vacuum level, so a change of binding energy between faces includes that of their potentials, and spectra wouldn't show it as it stands. Members can differ in their site and coverage, and their own records have the known errors."], "members": [{"member": "bare Ru(0001)", "note": "1s of C in APTES, bonded to 2 H, O and C; counted from free APTES's C bonded to 2 H, O and C; its sort is unchecked against measurements", "r²SCAN": -0.19, "RPBE": -0.37, "PBEsol": -0.22}, {"member": "Ru(0001), with a full layer of H in fcc hollows", "note": "1s of C in APTES, bonded to 2 H, O and C; counted from free APTES's C bonded to 2 H, O and C; its sort is unchecked against measurements", "r²SCAN": -0.53, "RPBE": -0.57, "PBEsol": -0.55}, {"member": "Ru(0001), with a quarter layer of O in hcp hollows (2×2)", "note": "1s of C in APTES, bonded to 2 H, O and C; counted from free APTES's C bonded to 2 H, O and C; its own record has a doubt; its sort is unchecked against measurements. With a hole in every cell the work function is under 2 eV, so the species probably draws too many electrons.", "r²SCAN": 0.57, "RPBE": 0.49, "PBEsol": 0.57}], "agreement": {"margin": 0.1, "all methods": {"on_each_member's_sign": {"agree": 3, "disagree": 0}, "on_each_pair's_order": {"agree": 3, "disagree": 0}}, "RPBE against r²SCAN": {"on_each_member's_sign": {"agree": 3, "disagree": 0}, "on_each_pair's_order": {"agree": 3, "disagree": 0}, "mean_difference": -0.1, "mean_absolute_difference_as_percent_of_the_mean_size": 23.3, "mean_absolute_difference_in_changes_between_members_as_percent_of_their_mean_size": 12.7}, "PBEsol against r²SCAN": {"on_each_member's_sign": {"agree": 3, "disagree": 0}, "on_each_pair's_order": {"agree": 3, "disagree": 0}, "mean_difference": -0.0167, "mean_absolute_difference_as_percent_of_the_mean_size": 3.9, "mean_absolute_difference_in_changes_between_members_as_percent_of_their_mean_size": 2.7}}}, {"quantity": "shift from free APTES's C bonded to 2 H, N and C, in eV", "methods_and_checks": ["Plane-wave PAW DFT in VASP 6.6.1, as the difference of total energies with and without a core hole, corrected on a surface for the hole's periodic images. Each functional takes the same structure, which r²SCAN+rVV10 in our DFT code relaxed, mostly from a learned potential's proposal. Each element's binding energies are tied to one measured line, so the functionals' agreement on their size shows little, and it's their changes between members that test them. The runs have a frozen core, and on our test molecules r²SCAN's 2p shifts of Al, Si, P and S were on average 6 to 7% larger than all-electron PySCF's, by up to 0.6 eV, and some metals' were off by as large a share or more. A small shift whose initial- and final-state parts nearly cancel can be off by a larger one. A member with unlike atoms of an element gives the sort that its note names. Unless the quantity names an element, that atom can be of another element from one member to the next, as the one that binds comes first. Outside metals each face has its own zero, its vacuum level, so a change of binding energy between faces includes that of their potentials, and spectra wouldn't show it as it stands. Members can differ in their site and coverage, and their own records have the known errors."], "members": [{"member": "bare Ru(0001)", "note": "1s of C in APTES, bonded to 2 H, N and C; counted from free APTES's C bonded to 2 H, N and C; its sort is unchecked against measurements", "r²SCAN": 0.37, "RPBE": 0.2, "PBEsol": 0.36}, {"member": "Ru(0001), with a full layer of H in fcc hollows", "note": "1s of C in APTES, bonded to 2 H, N and C; counted from free APTES's C bonded to 2 H, N and C; its sort is unchecked against measurements", "r²SCAN": -0.4, "RPBE": -0.46, "PBEsol": -0.4}, {"member": "Ru(0001), with a quarter layer of O in hcp hollows (2×2)", "note": "1s of C in APTES, bonded to 2 H, N and C; counted from free APTES's C bonded to 2 H, N and C; its sort is unchecked against measurements", "r²SCAN": 0.17, "RPBE": 0.06, "PBEsol": 0.19}], "agreement": {"margin": 0.1, "all methods": {"on_each_member's_sign": {"agree": 2, "disagree": 0, "too_close_to_tell": 1}, "on_each_pair's_order": {"agree": 3, "disagree": 0}}, "RPBE against r²SCAN": {"on_each_member's_sign": {"agree": 2, "disagree": 0, "too_close_to_tell": 1}, "on_each_pair's_order": {"agree": 3, "disagree": 0}, "mean_difference": -0.113, "mean_absolute_difference_as_percent_of_the_mean_size": 36.2, "mean_absolute_difference_in_changes_between_members_as_percent_of_their_mean_size": 14.3}, "PBEsol against r²SCAN": {"on_each_member's_sign": {"agree": 3, "disagree": 0}, "on_each_pair's_order": {"agree": 3, "disagree": 0}, "mean_difference": 0.00333, "mean_absolute_difference_as_percent_of_the_mean_size": 3.2, "mean_absolute_difference_in_changes_between_members_as_percent_of_their_mean_size": 3.9}}}, {"quantity": "shift from free APTES's C bonded to 3 H and C, in eV", "methods_and_checks": ["Plane-wave PAW DFT in VASP 6.6.1, as the difference of total energies with and without a core hole, corrected on a surface for the hole's periodic images. Each functional takes the same structure, which r²SCAN+rVV10 in our DFT code relaxed, mostly from a learned potential's proposal. Each element's binding energies are tied to one measured line, so the functionals' agreement on their size shows little, and it's their changes between members that test them. The runs have a frozen core, and on our test molecules r²SCAN's 2p shifts of Al, Si, P and S were on average 6 to 7% larger than all-electron PySCF's, by up to 0.6 eV, and some metals' were off by as large a share or more. A small shift whose initial- and final-state parts nearly cancel can be off by a larger one. A member with unlike atoms of an element gives the sort that its note names. Unless the quantity names an element, that atom can be of another element from one member to the next, as the one that binds comes first. Outside metals each face has its own zero, its vacuum level, so a change of binding energy between faces includes that of their potentials, and spectra wouldn't show it as it stands. Members can differ in their site and coverage, and their own records have the known errors."], "members": [{"member": "bare Ru(0001)", "note": "1s of C in APTES, bonded to 3 H and C; the mean of 2 at -0.18 and 1 at 1.39 in r²SCAN; counted from free APTES's C bonded to 3 H and C; its own record has a doubt; its sort is unchecked against measurements", "r²SCAN": 0.34, "RPBE": 0.13, "PBEsol": 0.29}, {"member": "Ru(0001), with a full layer of H in fcc hollows", "note": "1s of C in APTES, bonded to 3 H and C; counted from free APTES's C bonded to 3 H and C; its sort is unchecked against measurements", "r²SCAN": -0.48, "RPBE": -0.53, "PBEsol": -0.51}, {"member": "Ru(0001), with a quarter layer of O in hcp hollows (2×2)", "note": "1s of C in APTES, bonded to 3 H and C; counted from free APTES's C bonded to 3 H and C; its own record has a doubt; its sort is unchecked against measurements. With a hole in every cell the work function is under 2 eV, so the species probably draws too many electrons.", "r²SCAN": 0.97, "RPBE": 0.74, "PBEsol": 0.92}], "agreement": {"margin": 0.1, "all methods": {"on_each_member's_sign": {"agree": 3, "disagree": 0}, "on_each_pair's_order": {"agree": 3, "disagree": 0}}, "RPBE against r²SCAN": {"on_each_member's_sign": {"agree": 3, "disagree": 0}, "on_each_pair's_order": {"agree": 3, "disagree": 0}, "mean_difference": -0.163, "mean_absolute_difference_as_percent_of_the_mean_size": 27.4, "mean_absolute_difference_in_changes_between_members_as_percent_of_their_mean_size": 12.4}, "PBEsol against r²SCAN": {"on_each_member's_sign": {"agree": 3, "disagree": 0}, "on_each_pair's_order": {"agree": 3, "disagree": 0}, "mean_difference": -0.0433, "mean_absolute_difference_as_percent_of_the_mean_size": 7.3, "mean_absolute_difference_in_changes_between_members_as_percent_of_their_mean_size": 1.4}}}, {"quantity": "shift from the substrate's own line, of a surface atom that the species has changed, in eV", "methods_and_checks": ["Plane-wave PAW DFT in VASP 6.6.1, as the difference of total energies with and without a core hole, corrected on a surface for the hole's periodic images. Each functional takes the same structure, which r²SCAN+rVV10 in our DFT code relaxed, mostly from a learned potential's proposal. Each element's binding energies are tied to one measured line, so the functionals' agreement on their size shows little, and it's their changes between members that test them. The runs have a frozen core, and on our test molecules r²SCAN's 2p shifts of Al, Si, P and S were on average 6 to 7% larger than all-electron PySCF's, by up to 0.6 eV, and some metals' were off by as large a share or more. A small shift whose initial- and final-state parts nearly cancel can be off by a larger one. A member with unlike atoms of an element gives the sort that its note names. Unless the quantity names an element, that atom can be of another element from one member to the next, as the one that binds comes first. Outside metals each face has its own zero, its vacuum level, so a change of binding energy between faces includes that of their potentials, and spectra wouldn't show it as it stands. Members can differ in their site and coverage, and their own records have the known errors."], "members": [{"member": "bare Ru(0001)", "note": "3d5/2 of surface Ru bonded to 9 Ru, and to N of the species; its sort is unchecked against measurements", "r²SCAN": -0.19, "RPBE": -0.19, "PBEsol": -0.16}, {"member": "Ru(0001), with a full layer of H in fcc hollows", "note": "3d5/2 of surface Ru bonded to 3 H and 9 Ru, and to N of the species; its sort is unchecked against measurements", "r²SCAN": 0.0, "RPBE": -0.01, "PBEsol": -0.01}, {"member": "Ru(0001), with a quarter layer of O in hcp hollows (2×2)", "note": "3d5/2 of surface Ru bonded to 9 Ru, and to N of the species; its sort is unchecked against measurements", "r²SCAN": -0.31, "RPBE": -0.29, "PBEsol": -0.26}], "agreement": {"margin": 0.1, "all methods": {"on_each_member's_sign": {"agree": 2, "disagree": 0, "too_close_to_tell": 1}, "on_each_pair's_order": {"agree": 2, "disagree": 0, "too_close_to_tell": 1}}, "RPBE against r²SCAN": {"on_each_member's_sign": {"agree": 2, "disagree": 0, "too_close_to_tell": 1}, "on_each_pair's_order": {"agree": 2, "disagree": 0, "too_close_to_tell": 1}, "mean_difference": 0.00333, "mean_absolute_difference_as_percent_of_the_mean_size": 6.0, "mean_absolute_difference_in_changes_between_members_as_percent_of_their_mean_size": 9.7}, "PBEsol against r²SCAN": {"on_each_member's_sign": {"agree": 2, "disagree": 0, "too_close_to_tell": 1}, "on_each_pair's_order": {"agree": 2, "disagree": 0, "too_close_to_tell": 1}, "mean_difference": 0.0233, "mean_absolute_difference_as_percent_of_the_mean_size": 18.0, "mean_absolute_difference_in_changes_between_members_as_percent_of_their_mean_size": 19.4}}}]}